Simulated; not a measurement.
{"formula": "ScTaAg", "space_group": "P4/nmm", "property": "relaxed structure and formation energy", "method": {"name": "r²SCAN", "program": "dft", "known_error": "On alloys and other crystals with few anions or none in our tests, it missed measured formation enthalpies by 0.05 eV per atom and volumes by 1.5% on average. Its competing phases and elements may have used any of our builds. Put on one zero, their energies agreed within 0.13 meV per atom in nine of ten, but about one magnetic run in fifty ended in another state."}, "notes": ["A learned potential took the relaxation's first steps, and DFT finished it. No distortion of lower symmetry was looked for, except any that an order of spins or orbitals brings, so the crystal may be unstable against one.", "The values with spin–orbit coupling rest on a further run, with no atom moved. All the others leave it out.", "The hull is built from a list of measured and predicted phases of these elements, in the same method. Most of those were relaxed by a learned potential and then loosely by DFT, which in a few left the potential's cell as it was.", "In our tests the cohesive energies of 22 transition metals missed by 0.4 eV per atom on average, and a compound carries its elements' errors in proportion.", "The states at the Fermi level are averaged over about 0.1 eV.", "The formation energy is relative to hcp Sc (ferromagnetic in r²SCAN, unlike the real metal; the moments lower that metal by about 40 meV per Sc atom), bcc Ta and fcc Ag.", "Our list of phases has no other structure of this formula, so none was compared."], "structure": {"origin_choice": 2, "cell": {"a": 3.521, "c": 9.356}, "sites": [["Sc", "2c", 0.25, 0.25, 0.2419], ["Ta", "2c", 0.25, 0.25, 0.5632], ["Ag", "2c", 0.25, 0.25, 0.9174]], "relaxed_in": "r²SCAN", "before_relaxation": {"source": "a calculated one from the Alexandria database", "space_group": "P4/nmm", "origin_choice": 2, "cell": {"a": 3.525, "c": 9.438}, "sites": [["Sc", "2c", 0.25, 0.25, 0.2425], ["Ta", "2c", 0.25, 0.25, 0.5651], ["Ag", "2c", 0.25, 0.25, 0.9173]]}}, "values": {"formation_energy_eV_per_atom": -0.086, "energy_above_hull_meV_per_atom": 94, "cohesive_energy_eV_per_atom": 5.04, "band_gap_eV": 0.0, "states_at_fermi_level_per_eV_per_atom": 0.59, "unenhanced_sommerfeld_coefficient_mJ_per_K2_per_mol_of_atoms": 1.4, "density_g_per_cm3": 9.56, "volume_Å3_per_atom": 19.33, "magnetic_order": "none", "formation_energy_with_spin_orbit_eV_per_atom": -0.088, "band_gap_with_spin_orbit_eV": 0.0, "states_at_fermi_level_with_spin_orbit_per_eV_per_atom": 0.58, "dimensions_of_bonding": 3, "is_polar": false, "nearest_neighbours_Å": {"Ta–Ta": 2.76, "Sc–Ag": 2.9}, "neighbours": {"Sc": "5 Ag (4 at 2.90 and 1 at 3.04 Å), 5 Ta (1 at 3.01 and 4 at 3.09 Å) and 4 Sc at 3.52 Å", "Ta": "8 Ta (4 at 2.76 and 4 at 3.52 Å), 5 Sc (1 at 3.01 and 4 at 3.09 Å) and 1 Ag at 3.31 Å", "Ag": "5 Sc (4 at 2.90 and 1 at 3.04 Å), 4 Ag at 2.93 Å and 1 Ta at 3.31 Å"}, "lowest_mixture_of_other_formulas": [{"formula": "ScAg", "space_group": "Pm-3m", "share_of_atoms": 0.667, "formation_energy_eV_per_atom": -0.266, "structure_is_from": "the Materials Project"}, {"formula": "Ta", "space_group": "P-42_1m", "share_of_atoms": 0.333, "formation_energy_eV_per_atom": -0.01, "lies_below_the_elements_reference": true, "structure_is_from": "the Materials Project"}], "energy_above_that_mixture_meV_per_atom": 94}, "notes_on_the_results": {"notes": ["No lower state came from starting with parallel or opposed spins."]}, "run_times": {"relaxation_and_ground_state": ["The learned potential PET-MAD, first guess at the structure, which DFT may not use (6 atoms): 15 s on 4 vCPUs (AMD EPYC).", "r²SCAN single point, 12 runs: from 6 s (6 atoms, 294 k-points, light settings) to 33 s (12 atoms, 150 k-points, spin-polarised, light settings) on 4 vCPUs, summing to 2.9 min.", "r²SCAN single point (12 atoms, 144 k-points, spin-polarised, light settings): 17 s on 16 vCPUs (AMD EPYC).", "r²SCAN relaxation (6 atoms, 324 k-points, 6 steps): 14 s on 4 vCPUs (Intel Xeon).", "r²SCAN single point with band energies (6 atoms, 384 k-points, bands at 186 k-points): 14 s on 4 vCPUs (Intel Xeon).", "r²SCAN single point with density of states (6 atoms, 144 k-points, 1,152-point k-mesh for the density of states): 14 s on 4 vCPUs (AMD EPYC).", "r²SCAN+SOC single point with density of states (6 atoms, 144 k-points, 1,152-point k-mesh for the density of states): 11 s on 16 vCPUs (AMD EPYC).", "Together these used 23 vCPU-minutes."]}}